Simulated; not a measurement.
{"formula": "AgIr2S4", "space_group": "Fd-3m", "property": "Bader charges", "method": {"name": "r²SCAN, with Bader's analysis of the density", "program": "our DFT code", "known_error": "In our tests on over 100 crystals, our DFT code's and VASP's mean charges of an element differed by 0.01 e in the median, and by about 0.3 e at most, in perchlorates, where our DFT code's match a calculation with all the electrons."}, "notes": ["A Bader charge is not an oxidation state: in a salt it's usually smaller, and in an alloy it also counts how the atoms share the space.", "Our own script averages the atoms' charges, and gives any maximum of the density on a bond between two like atoms of a non-metal or metalloid to those atoms.", "Electrons between the atoms, as in an electride, count as an atom's unless the density has a maximum there.", "The values leave out spin–orbit coupling."], "values": {"mean_charges_e": {"Ag": 0.45, "Ir": 0.62, "S": -0.42}, "mean_basin_volumes_Å3": {"Ag": 21.6, "Ir": 15.9, "S": 19.1}}, "structure": {"origin_choice": 2, "cell": {"a": 10.127}, "sites": [["Ag", "8a", 0.125, 0.125, 0.125], ["Ir", "16d", 0.5, 0.5, 0.5], ["S", "32e", 0.2664, 0.2664, 0.2664]], "relaxed_in": "r²SCAN", "starting_structure": "a calculated one, made by putting other elements into a structure from the Materials Project or the Crystallography Open Database and relaxing it with the learned potential PET-OMat"}, "ground_state": {"method": "r²SCAN", "program": "our DFT code", "energy_above_hull_meV_per_atom": 20, "magnetic_order": "none"}, "run_times": {"this_property": ["Our DFT code, r²SCAN single point with Bader charges (14 atoms, 7×7×7 k-mesh): 21 s on 4 vCPUs (AMD EPYC)."]}}